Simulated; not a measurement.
{"formula": "Y6CN2", "space_group": "C2/m", "property": "orbital make-up of the electronic states", "method": {"name": "r²SCAN+rVV10, with Löwdin's projections of the states", "program": "our DFT code", "known_error": "In our tests on 61 crystals, our DFT code and VASP agreed within 0.05 eV on a centre and 1 point on a share nine times in ten, but another choice of orbitals often changes a share by 10 to 60% of itself, and typically moves a centre by 0.1 eV, or by 0.3 for an early metal's d and 0.7 for a metal's p."}, "notes": ["Our DFT code projects the states on free atoms' orbitals, made orthogonal by Löwdin's method, and our own script averages over energy, so counts and shares are approximate.", "A shell's centre is the mean energy of the middle 80% of its filled states, over all its element's atoms, and its marks are the means around their 10% and 90% points. Its count includes its share of the bonds, so a formally empty shell has one too.", "What a shell has below the lowest energy that is counted, as in the 2s bands of N, O and F, is left out, so its count can be short.", "Energies are from the Fermi level, and states are counted down to −12 eV. A shell may have gaps between its marks, so its centre is a mean and needn't be a level. Weight in a distant band can pull a mark far out, and the centre too.", "Densities of states are of both spins, and are converged to about 5%, except beside narrow peaks and in dips. Those at the Fermi level are averaged over about 0.1 eV, so beside a steep edge they take in its tail.", "The rest of the states lies in shells that aren't named, such as most elements' outer s, or in no orbital, as between the atoms. Most metals' empty p shells aren't projected on, so their neighbours' counts and shares take in part of that weight.", "The d shell of Y is wide enough to take in part of the neighbours' states, so its weight in the filled states and at the Fermi level can be too high."], "caution": "The crystal's structure or ground state is in some doubt; see the notes after the results.", "structure": {"cell": {"a": 13.415, "b": 3.548, "c": 8.554, "beta": 106.98}, "sites": [["Y", "4i", 0.0372, 0, 0.2995], ["Y", "4i", 0.2966, 0, 0.3711], ["Y", "4i", 0.368, 0, 0.9626], ["C", "2a", 0, 0, 0], ["N", "4i", 0.3315, 0, 0.6621]], "relaxed_in": "r²SCAN+rVV10", "starting_structure": "a calculated one from the Alexandria database"}, "values": {"filled_shells": {"Y 4d": {"electrons_per_atom": 1.8, "centre_eV": -1.94, "lower_mark_eV": -4.7, "upper_mark_eV": -0.3}, "C 2p": {"electrons_per_atom": 3.3, "centre_eV": -2.08, "lower_mark_eV": -3.0, "upper_mark_eV": -1.1}, "N 2p": {"electrons_per_atom": 4.1, "centre_eV": -3.67, "lower_mark_eV": -4.4, "upper_mark_eV": -2.7}}, "states_at_the_fermi_level_per_eV_per_atom": 0.47, "mean_states_per_eV_per_atom_in_ranges_from_the_fermi_level": {"−1.5 to 0 eV": 0.57, "−0.3 to 0 eV": 0.52, "0 to 0.3 eV": 0.44, "0 to 1.5 eV": 0.63}, "shares_at_the_fermi_level_percent": {"Y 4d": 88, "C 2p": 3, "N 2p": 2, "the rest": 6}, "states_at_the_fermi_level_per_eV_per_atom_of_its_element": {"Y 4d": 0.63, "C 2p": 0.12, "N 2p": 0.049}}, "ground_state": {"method": "r²SCAN+rVV10", "program": "our DFT code", "energy_above_hull_meV_per_atom": 40, "magnetic_order": "antiferromagnetic"}, "notes_on_the_results": {"notes": ["Within 1.5 eV of the Fermi level the density of states, per eV and atom and averaged over about 0.1 eV, is highest (0.96) at +0.95 eV. Within 1.5 eV of the Fermi level it is lowest (0.32) at −1.40 eV.", "The remaining notes are on the crystal's structure and ground state.", "Only some starts reach its moments, and DFT often gives such a metal moments that the real one lacks, so this one's may not be real."]}, "run_times": {"this_property": ["Our DFT code, r²SCAN+rVV10 single point with density of states (18 atoms, 10×10×10 k-mesh, 19×19×19 k-mesh for the density of states, spin-polarised): 7.6 min on 16 vCPUs (AMD EPYC)."]}}